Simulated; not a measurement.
{"formula": "Ni2InP", "space_group": "Pmmn", "property": "orbital make-up of the electronic states", "method": {"name": "r²SCAN, with Löwdin's projections of the states", "program": "our DFT code", "known_error": "In our tests on 61 crystals, our DFT code and VASP agreed within 0.05 eV on a centre and 1 point on a share nine times in ten, but another choice of orbitals often changes a share by 10 to 60% of itself, and typically moves a centre by 0.1 eV, or by 0.3 for an early metal's d and 0.7 for a metal's p."}, "notes": ["Our DFT code projects the states on free atoms' orbitals, made orthogonal by Löwdin's method, and our own script averages over energy, so counts and shares are approximate.", "A shell's centre is the mean energy of the middle 80% of its filled states, over all its element's atoms, and its marks are the means around their 10% and 90% points. Its count includes its share of the bonds, so a formally empty shell has one too.", "Energies are from the Fermi level, and states are counted down to −12 eV, or −17 for In 5s, In 5p and P 3p. A shell may have gaps between its marks, so its centre is a mean and needn't be a level. Weight in a distant band can pull a mark far out, and the centre too.", "Densities of states are of both spins, and are converged to about 5%, except beside narrow peaks and in dips. Those at the Fermi level are averaged over about 0.1 eV, so beside a steep edge they take in its tail.", "The rest of the states lies in shells that aren't named, such as most elements' outer s, or in no orbital, as between the atoms. Most metals' empty p shells aren't projected on, so their neighbours' counts and shares take in part of that weight.", "These states are calculated without spin–orbit coupling, which would split In 5p."], "values": {"filled_shells": {"Ni 3d": {"electrons_per_atom": 8.8, "centre_eV": -2.51, "lower_mark_eV": -4.5, "upper_mark_eV": -1.2}, "In 5s": {"electrons_per_atom": 1.3, "centre_eV": -5.78, "lower_mark_eV": -8.5, "upper_mark_eV": -2.4}, "In 5p": {"electrons_per_atom": 2.1, "centre_eV": -3.76, "lower_mark_eV": null, "upper_mark_eV": -0.9}, "P 3p": {"electrons_per_atom": 3.7, "centre_eV": -5.1, "lower_mark_eV": -7.3, "upper_mark_eV": -1.5}}, "states_at_the_fermi_level_per_eV_per_atom": 0.39, "mean_states_per_eV_per_atom_in_ranges_from_the_fermi_level": {"−1.5 to 0 eV": 0.54, "−0.3 to 0 eV": 0.46, "0 to 0.3 eV": 0.36, "0 to 1.5 eV": 0.36}, "shares_at_the_fermi_level_percent": {"Ni 3d": 54, "P 3p": 22, "In 5p": 11, "In 5s": 5, "the rest": 7}, "states_at_the_fermi_level_per_eV_per_atom_of_its_element": {"Ni 3d": 0.42, "In 5s": 0.079, "In 5p": 0.18, "P 3p": 0.34}}, "structure": {"origin_choice": 2, "cell": {"a": 3.538, "b": 5.306, "c": 6.138}, "sites": [["Ni", "4e", 0.25, 0.0103, 0.1801], ["In", "2a", 0.25, 0.25, 0.5753], ["P", "2b", 0.25, 0.75, 0.9006]], "relaxed_in": "r²SCAN", "starting_structure": "a calculated one from the Open Quantum Materials Database"}, "ground_state": {"method": "r²SCAN", "program": "our DFT code", "energy_above_hull_meV_per_atom": 0, "magnetic_order": "none"}, "notes_on_the_results": {"notes": ["Part of In 5p lies far down, among the s bands, which pull its lower mark down to −9.1 eV, so that isn't given as a value.", "Within 1.5 eV of the Fermi level the density of states, per eV and atom and averaged over about 0.1 eV, is highest (0.88) at the lower end of that range. Within 1.5 eV of the Fermi level it is lowest (0.30) at +1.20 eV."]}, "run_times": {"this_property": ["Our DFT code, r²SCAN single point with density of states (8 atoms, 420 k-points, 2,717-point k-mesh for the density of states): 17 s on 16 vCPUs (AMD EPYC)."]}}